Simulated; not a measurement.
{"formula": "MgPt6Zn8", "space_group": "R-3", "property": "electric field gradients and quadrupole couplings", "method": {"name": "r²SCAN", "program": "dft", "known_error": "These runs use's own PAW data, which differ from the ground state's."}, "notes": ["The gradients are for atoms at rest. Vzz is the tensor's principal value of largest size. A coupling is the size of eQVzz/h, for the isotope's tabulated quadrupole moment Q (Stone, IAEA, INDC(NDS)-0833, 2021). A site's number counts its element's sites in the structure's order.", "Spin–orbit coupling is left out, which can move the gradients at and beside Pt. In our tests it moved some heavy elements' by next to nothing, and Bi's in Bi₂Se₃ by over half.", "We haven't compared a gradient at Pt with measurement, so the known error doesn't cover it."], "caution": "Some of these results are doubtful; see the notes after them.", "values": {"sites": {"Mg": {"Vzz_1e21_V_per_m2": 2.56, "asymmetry": 0.0, "isotope": "25Mg", "quadrupole_coupling_size_MHz": 12.3, "highest_NQR_line_MHz": 3.69}, "Pt": {"Vzz_1e21_V_per_m2": -4.97, "asymmetry": 0.93, "Vzz_axis": "at 28° to its shortest bond (to Zn)"}, "Zn1": {"Vzz_1e21_V_per_m2": 7.23, "asymmetry": 0.0, "isotope": "67Zn", "quadrupole_coupling_size_MHz": 21.3, "highest_NQR_line_MHz": 6.39}, "Zn2": {"Vzz_1e21_V_per_m2": -4.47, "asymmetry": 0.22, "isotope": "67Zn", "quadrupole_coupling_size_MHz": 13.2, "highest_NQR_line_MHz": 3.92}}}, "structure": {"cell": {"a": 7.395, "c": 15.427}, "sites": [["Mg", "3a", 0, 0, 0], ["Pt", "18f", 0.0003, 0.3392, 0.9477], ["Zn", "6c", 0, 0, 0.3339], ["Zn", "18f", 0.001, 0.3273, 0.1188]], "relaxed_in": "r²SCAN", "starting_structure": "a calculated one from the Alexandria database"}, "ground_state": {"method": "r²SCAN", "program": "dft", "energy_above_hull_meV_per_atom": 99, "magnetic_order": "none"}, "notes_on_the_results": {"notes": ["By Löwdin's projections in the DFT code, Pt's d orbitals hold 9.43 electrons, and dxy + dx²−y² − (dxz + dyz)/2 − dz² is +0.03, with z along the axis of Vzz. These counts move charge from anions to cations, so they compare only between sites with like neighbours, and to about 0.03 electron. A positive imbalance makes Vzz more positive, but uneven p orbitals, which aren't counted, often outweigh it.", "The gradient at Pt is what is left of large parts that cancel.", "At Mg, Zn1 and Zn2, a coarser mesh of k-points may change the gradient by up to a quarter, or by 0.04 × 10²¹ V/m² where it is small.", "Where the asymmetry is near 1, Vzz's sign and axis say little."]}, "run_times": {"this_property": ["r²SCAN single point with electric field gradients (15 atoms, 10×10×10 k-mesh): 31 s on 16 vCPUs (Intel Xeon).", "r²SCAN single point with electric field gradients on a coarser k-mesh as a check (15 atoms, 448 k-points): 64 s on 4 vCPUs (Intel Xeon).", "r²SCAN single point (15 atoms, 448 k-points): 34 s on 16 vCPUs (Intel Xeon).", "Together these used 22 vCPU-minutes."]}}